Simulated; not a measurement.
{"property": "hyperfine couplings of a paramagnetic defect, as ESR and ENDOR would see them", "host": "bixbyite Y₂O₃", "formula": "Y2O3", "defect": "an interstitial H next to an interstitial O", "symbol": "H_i–O_i", "charge": 0, "spin_S": "1/2", "method": "Every coupling is calculated by DFT, and not measured, in the plane-wave PAW program VASP 6.6.1 (a patched build), with the tensors as in Szász, Hornos, Marsman and Gali (Phys. Rev. B 88, 075202). Each is under its method's name: the screened hybrid HSE06; DD-PBE0, an unscreened hybrid with a share of 1/ε∞ = 0.267 of exact exchange (with ε∞ from r²SCAN in our DFT code); the meta-GGA r²SCAN; or the GGA PBEsol. With less exact exchange a trapped carrier tends to spread further. The cell has 160 sites, on r²SCAN's lattice from our DFT code, with the Γ point alone, a cutoff of 400 eV and the PAW files H, O and Y_sv. The starting structure and the spin came from an earlier search over sites, shapes and spins, in r²SCAN and HSE06 in our DFT code. HSE06 relaxed it at that spin, aiming at forces under 0.05 eV/Å. Each method was then made self-consistent at that one structure and spin, from HSE06's orbitals. The contact term includes VASP's perturbative term for the core's polarisation at O, which VASP finds with a GGA's potential in every method. It leaves out the frozen core's polarisation at Y. The calculation is scalar-relativistic, with no spin–orbit coupling, and so has no g shift and no orbital term. It has no vibrations either. Nuclear spins, moments and abundances are from EasySpin's table, after Stone (IAEA INDC(NDS)-0658 and 0650).", "lab_check": "For nuclei other than transition-metal guests' own, the method passed its check against 73 measured couplings of 45 centres: HSE06's median error in a coupling's size was 7%, with 65 within 30%. DD-PBE0's was 7%, r²SCAN's 10% and PBEsol's 19%. HSE06's median error in 16 measured quadrupole couplings' sizes was 8%, and 58 of 71 centres had the point group of their source's model. Signs weren't checked, and many of the measured values were read from abstracts or from others' tables. Another 8 measured centres have no finished calculation.", "known_error": "In tests in HSE06 on a few centres, the largest coupling of the atom with the most spin changed by up to 7% in a cell twice as large (5 centres, in SiC, AlN, Si₃N₄ and HfO₂), by up to 3% with a higher cutoff and finer grids (9 centres), and by under 1% when relaxed further (10). In the first two of those tests, weaker couplings changed by up to 11% and 6%. All of those were at the Γ point. For five more centres in smaller cells of InGaZnO₄, In₂O₃ and ZnO, three of them at a mean-value point, the higher cutoff and finer grids changed none by over 4%. In narrower gaps the spin reaches further, and the errors are larger: for Se⁺ in Si, in PBEsol, 512 sites on a mesh changed the nearest Si's coupling by about 20%, and a weaker one by over a factor of two. Each PAW file was tested on a few small radicals or free ions, against all-electron X2C in PySCF in the same functional, with the coupling's operator by our own code. Each isotope below has VASP's error in a for the worst test with s-like spin, and for the worst with pure p or d spin, whose a comes from polarisation alone, where there was such a test. Those errors are percentages of the all-electron HSE06 value, and a positive one lies on the side away from zero. With p or d spin, much of r²SCAN's and PBEsol's difference from HSE06 in a is this error in the core's treatment, so b and the atoms' spins compare the functionals more fairly. The field gradients weren't tested in that way. Quadrupole couplings of B, Zn, Ga, Ge and In may be somewhat off. Searching 61 defects again, with three times the random moves, found a lower state at 7 of their 183 stable charges (4%).", "definitions": "Couplings are for H = S·A·I, with the state's whole spin S, and include the sign of the isotope's magnetic moment. The isotropic part a is the contact term. The axial part b is half of the dipolar principal value of largest size, so an axial tensor has a + 2b along its axis and a − b across it. At g = 2, 28.0 MHz splits a line by 1 mT. Vzz is the electric field gradient's principal value of largest size, and η is |Vxx − Vyy|/|Vzz|. In the methods other than HSE06, b and Vzz are from the principal values whose axes lie nearest to HSE06's. An atom's spin is the net spin, in electrons, of all the space that is nearer to it than to any other atom, so a vacancy's is shared among its neighbours. The parts by angular momentum are those within its PAW sphere, which misses much of a diffuse orbital and can take in some of a neighbour's. Places are in Å from the defect's middle. They and the axes are in the Cartesian frame of the primitive cell below. A small v is a vacancy.", "notes": ["In the search this charge was never the lowest, at any Fermi level in the gap, so it would be seen only out of equilibrium, as after light or irradiation."], "structure_in_HSE06": {"in_words": "One O lies between the sites, with 6 O at 2.23 to 2.77 Å and 4 Y at 2.25 to 2.47 Å. One H lies between the sites, with 1 O at 0.98 Å. Those two atoms are 4.68 Å apart.", "atoms_as_element_x_y_z_spin": ["O -0.59 -1.95 -1.15 0.61", "H 0.59 1.95 1.15 0.00", "O -0.07 1.35 1.57 0.00", "O 1.81 3.45 1.69 0.00", "O -0.15 -4.14 -1.07 0.33", "Y 0.78 -2.81 -2.71 -0.01", "Y -1.82 -3.18 0.28 -0.01", "Y 0.74 -0.54 0.11 0.00", "Y 0.87 2.44 3.47 0.00", "Y -2.13 -0.40 -2.30 0.01", "O -3.18 -1.66 -0.66 0.01", "O -0.57 -1.21 -3.70 0.01", "O 2.08 -1.81 -1.13 0.00", "Y -1.92 2.06 0.22 0.00", "O 2.26 1.06 -0.73 0.00", "O -0.71 -1.60 1.53 0.00", "O -0.59 0.82 -1.19 0.03", "O -0.67 3.65 -0.73 0.00", "Y 3.47 2.69 0.30 0.00", "Y 0.83 2.36 -2.01 0.00"]}, "spin_on_all_atoms_by_element": {"HSE06": {"H": 0.0, "O": 1.01, "Y": -0.01}, "DD-PBE0": {"H": 0.0, "O": 1.01, "Y": -0.01}, "r²SCAN": {"H": 0.0, "O": 1.01, "Y": -0.01}, "PBEsol": {"H": 0.0, "O": 0.99, "Y": 0.0}}, "isotopes": {"¹⁷O": {"I": "5/2", "γ/2π_MHz/T": -5.774, "Q_barn": -0.0256, "natural_abundance_percent": 0.038, "tests_on_radicals": {"with s-like spin": {"all_electron_a_in_HSE06_MHz": -275, "VASP's_error_percent": {"HSE06": 3, "r²SCAN": 15, "PBEsol": 6}}, "with pure p spin": {"all_electron_a_in_HSE06_MHz": -58.8, "VASP's_error_percent": {"HSE06": 5, "r²SCAN": 69, "PBEsol": 19}}, "VASP's_error_in_b_in_HSE06_percent": 2}}, "¹H": {"I": "1/2", "γ/2π_MHz/T": 42.577, "natural_abundance_percent": 99.9885, "tests_on_radicals": {"with s-like spin": {"all_electron_a_in_HSE06_MHz": 1440, "VASP's_error_percent": {"HSE06": 0, "r²SCAN": 1, "PBEsol": 0}}}}, "⁸⁹Y": {"I": "1/2", "γ/2π_MHz/T": -2.095, "natural_abundance_percent": 100.0, "tests_on_radicals": {"with pure d spin": "none", "with s-like spin": {"all_electron_a_in_HSE06_MHz": -782, "VASP's_error_percent": {"HSE06": 3, "r²SCAN": 4, "PBEsol": 3}}, "VASP's_error_in_b_in_HSE06_percent": 8}}}, "about_the_shells": "No symmetry was imposed on the runs. The approximate point group has those of the crystal's operations that keep the nearby atoms within 0.07 Å (0.2 Å in a flexible network, if its bonds match), and the main spins and their couplings within 15%, in HSE06 or on a mesh if one was run. Spins and tensors are averaged over it, since the supercell and its k-point often have less symmetry than the defect. Where they split like nuclei by more than that, the group found is too low. A shell is the nuclei of one element that lie about as far from the defect's middle and whose principal values match within about 5% of the largest, by symmetry or by chance. Its values are their mean, and its place, neighbours and axis are those of one of them. Only the defect's own atoms, those with the most spin and the most strongly coupled are given, and none that lies nearly as close to the defect's image in the next cell. The values are for one frozen structure, whose spin can be gathered on fewer atoms than ESR finds. A real centre that hops or tunnels between like distortions shows their average, and one on another of the host's sites may differ.", "approximate_point_group": "C1", "shells": [{"nucleus": "¹⁷O", "count": 1, "role": "the defect's own and the one with the most spin in HSE06", "place_Å": "-0.59 -1.95 -1.15", "neighbours": "1 O at 2.23 Å and 4 Y at 2.25 to 2.47 Å", "spin_on_each_atom": {"HSE06": 0.613, "DD-PBE0": 0.622, "r²SCAN": 0.571, "PBEsol": 0.508}, "spin_in_its_sphere_in_HSE06": {"s": 0.011, "p": 0.513}, "isotropic_a_MHz": {"HSE06": -53.0, "DD-PBE0": -53.6, "r²SCAN": -83.6, "PBEsol": -33.3}, "core's_part_of_a_in_HSE06_MHz": 81.8, "axial_b_MHz": {"HSE06": -95.8, "DD-PBE0": -97.3, "r²SCAN": -90.0, "PBEsol": -77.7}, "principal_values_in_HSE06_MHz": [-245, 43.3, 42.2], "axis_of_b_in_HSE06": "-0.29 0.95 -0.11", "quadrupole_coupling_eQVzz/h_MHz": {"HSE06": -11.5, "DD-PBE0": -11.7, "r²SCAN": -10.5, "PBEsol": -9.06}, "η_in_HSE06": 0.09}, {"nucleus": "¹H", "count": 1, "role": "the defect's own", "place_Å": "0.59 1.95 1.15", "from_the_nearest_atom_with_the_most_spin_Å": 4.68, "neighbours": "1 O at 0.98 Å and 3 Y at 2.38 to 2.70 Å", "spin_on_each_atom": {"HSE06": 0.0, "DD-PBE0": 0.0, "r²SCAN": 0.0, "PBEsol": 0.0}, "isotropic_a_MHz": {"HSE06": 0.0, "DD-PBE0": 0.0, "r²SCAN": 0.0, "PBEsol": 0.01}, "axial_b_MHz": {"HSE06": 0.62, "DD-PBE0": 0.63, "r²SCAN": 0.61, "PBEsol": 0.59}, "principal_values_in_HSE06_MHz": [1.25, -0.67, -0.58], "axis_of_b_in_HSE06": "0.28 0.77 0.57"}, {"nucleus": "¹⁷O", "count": 1, "place_Å": "-0.15 -4.14 -1.07", "from_the_nearest_atom_with_the_most_spin_Å": 2.23, "neighbours": "1 O at 2.23 Å and 4 Y at 2.25 to 2.35 Å", "spin_on_each_atom": {"HSE06": 0.327, "DD-PBE0": 0.323, "r²SCAN": 0.332, "PBEsol": 0.334}, "spin_in_its_sphere_in_HSE06": {"s": 0.01, "p": 0.282}, "isotropic_a_MHz": {"HSE06": -66.7, "DD-PBE0": -67.7, "r²SCAN": -77.5, "PBEsol": -46.6}, "core's_part_of_a_in_HSE06_MHz": 45.5, "axial_b_MHz": {"HSE06": -53.0, "DD-PBE0": -52.6, "r²SCAN": -53.3, "PBEsol": -51.2}, "principal_values_in_HSE06_MHz": [-173, -13.9, -13.4], "axis_of_b_in_HSE06": "-0.16 0.99 0.01", "quadrupole_coupling_eQVzz/h_MHz": {"HSE06": -5.05, "DD-PBE0": -4.98, "r²SCAN": -4.94, "PBEsol": -4.87}, "η_in_HSE06": 0.28}, {"nucleus": "¹⁷O", "count": 1, "place_Å": "-0.59 0.82 -1.19", "from_the_nearest_atom_with_the_most_spin_Å": 2.77, "neighbours": "4 Y at 2.25 to 2.30 Å", "spin_on_each_atom": {"HSE06": 0.031, "DD-PBE0": 0.03, "r²SCAN": 0.04, "PBEsol": 0.049}, "spin_in_its_sphere_in_HSE06": {"s": 0.001, "p": 0.028}, "isotropic_a_MHz": {"HSE06": -6.88, "DD-PBE0": -6.94, "r²SCAN": -8.98, "PBEsol": -5.29}, "core's_part_of_a_in_HSE06_MHz": 4.58, "axial_b_MHz": {"HSE06": -5.62, "DD-PBE0": -5.46, "r²SCAN": -6.9, "PBEsol": -7.8}, "principal_values_in_HSE06_MHz": [-18.1, -1.29, -1.23], "axis_of_b_in_HSE06": "-0.01 1.00 -0.02", "quadrupole_coupling_eQVzz/h_MHz": {"HSE06": -0.82, "DD-PBE0": -0.82, "r²SCAN": -0.91, "PBEsol": -0.87}, "η_in_HSE06": 0.33}, {"nucleus": "⁸⁹Y", "count": 1, "place_Å": "0.78 -2.81 -2.71", "from_the_nearest_atom_with_the_most_spin_Å": 2.25, "neighbours": "7 O at 2.25 to 2.36 Å", "spin_on_each_atom": {"HSE06": -0.008, "DD-PBE0": -0.008, "r²SCAN": -0.007, "PBEsol": -0.005}, "spin_in_its_sphere_in_HSE06": {"s": -0.002, "p": -0.004, "d": -0.009, "f": 0.001}, "isotropic_a_MHz": {"HSE06": 8.43, "DD-PBE0": 8.54, "r²SCAN": 7.13, "PBEsol": 6.14}, "axial_b_MHz": {"HSE06": -0.57, "DD-PBE0": -0.56, "r²SCAN": -0.62, "PBEsol": -0.71}, "principal_values_in_HSE06_MHz": [9.25, 8.74, 7.29], "axis_of_b_in_HSE06": "-0.52 0.81 0.27"}, {"nucleus": "⁸⁹Y", "count": 1, "place_Å": "-1.82 -3.18 0.28", "from_the_nearest_atom_with_the_most_spin_Å": 2.26, "neighbours": "7 O at 2.25 to 2.38 Å", "spin_on_each_atom": {"HSE06": -0.008, "DD-PBE0": -0.009, "r²SCAN": -0.007, "PBEsol": -0.005}, "spin_in_its_sphere_in_HSE06": {"s": -0.002, "p": -0.004, "d": -0.009, "f": 0.001}, "isotropic_a_MHz": {"HSE06": 8.36, "DD-PBE0": 8.52, "r²SCAN": 6.54, "PBEsol": 5.22}, "axial_b_MHz": {"HSE06": -0.49, "DD-PBE0": -0.48, "r²SCAN": -0.52, "PBEsol": -0.59}, "principal_values_in_HSE06_MHz": [9.09, 8.61, 7.39], "axis_of_b_in_HSE06": "0.03 0.92 -0.39"}, {"nucleus": "⁸⁹Y", "count": 1, "place_Å": "0.85 -5.57 0.35", "from_the_nearest_atom_with_the_most_spin_Å": 4.18, "neighbours": "6 O at 2.25 to 2.30 Å", "spin_on_each_atom": {"HSE06": 0.004, "DD-PBE0": 0.004, "r²SCAN": 0.005, "PBEsol": 0.006}, "spin_in_its_sphere_in_HSE06": {"p": 0.007, "d": 0.004, "f": 0.002}, "isotropic_a_MHz": {"HSE06": -4.15, "DD-PBE0": -4.25, "r²SCAN": -4.15, "PBEsol": -3.1}, "axial_b_MHz": {"HSE06": -1.71, "DD-PBE0": -1.67, "r²SCAN": -1.88, "PBEsol": -2.03}, "principal_values_in_HSE06_MHz": [-7.57, -2.45, -2.42], "axis_of_b_in_HSE06": "0.44 -0.54 0.72"}, {"nucleus": "⁸⁹Y", "count": 1, "place_Å": "-2.13 -0.40 -2.30", "from_the_nearest_atom_with_the_most_spin_Å": 2.47, "neighbours": "7 O at 2.25 to 2.47 Å", "spin_on_each_atom": {"HSE06": 0.005, "DD-PBE0": 0.005, "r²SCAN": 0.004, "PBEsol": 0.005}, "spin_in_its_sphere_in_HSE06": {"p": 0.005, "d": 0.004, "f": 0.003}, "isotropic_a_MHz": {"HSE06": -1.14, "DD-PBE0": -1.34, "r²SCAN": -0.3, "PBEsol": 0.61}, "axial_b_MHz": {"HSE06": -1.5, "DD-PBE0": -1.53, "r²SCAN": -1.47, "PBEsol": -1.29}, "principal_values_in_HSE06_MHz": [-4.15, 0.4, 0.34], "axis_of_b_in_HSE06": "-0.54 0.70 -0.47"}], "agreement_between_methods": {"about": "Each is against HSE06. The overlap is 1 − Σ|s − s′|/Σ(|s| + |s′|) over all atoms, and is 1 where their spins are the same. The counts and the mean are over the shells above that have a principal value of 5 MHz or more in HSE06, and the mean is of the changes' sizes, in the principal value whose axis lies nearest to that of HSE06's largest. DD-PBE0 has nearly HSE06's share of exact exchange in this host, so their agreement is little test.", "DD-PBE0": {"overlap_of_the_atoms'_spins": 0.99, "shells_with_the_same_sign_of_a": "6 of 6", "same_strongest_shell": true, "mean_change_in_the_largest_principal_value_percent": 1}, "r²SCAN": {"overlap_of_the_atoms'_spins": 0.96, "shells_with_the_same_sign_of_a": "6 of 6", "same_strongest_shell": true, "mean_change_in_the_largest_principal_value_percent": 13}, "PBEsol": {"overlap_of_the_atoms'_spins": 0.9, "shells_with_the_same_sign_of_a": "6 of 6", "same_strongest_shell": true, "mean_change_in_the_largest_principal_value_percent": 20}}, "host_crystal": {"space_group": "Ia-3", "primitive_cell_Å": ["5.3045 5.3045 5.3045", "5.3045 -5.3045 -5.3045", "-5.3045 5.3045 -5.3045"], "supercell_matrix": [[-1, 1, 0], [0, -1, 1], [1, 2, 1]], "nearest_image_Å": 15}, "run_times": ["a rough start in PBEsol or PBEsol+U, an HSE06 relaxation, and the couplings in HSE06 and then in the three other methods, in VASP (162 atoms): 6,332 s on 32 vCPUs (Intel Xeon)."]}